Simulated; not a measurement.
{"formula": "C30H48O2", "space_group": "P-1", "property": "effective masses", "method": {"name": "r²SCAN+rVV10 without spin–orbit coupling or phonons, as the bare bands' conductivity masses, averaged over each edge's carriers at 300 K", "program": "The DFT code and BoltzTraP2 26.3.1"}, "notes": ["A carrier's mass is the harmonic mean over directions.", "The distance to the next band is the least at one k-point, among the states within 0.1 eV of the edge.", "A density-of-states mass gives the effective density of states at 300 K, and can lie under the conductivity mass where a band isn't parabolic.", "Values are capped at 50 mₑ. A heavier mass is only rough, and the interpolation's noise can make it far too light.", "Coordinates of k are in the reciprocal axes of the conventional cell.", "The remaining notes are on the crystal's structure and ground state.", "In a crystal of molecules, the gap in r²SCAN+rVV10 was typically 35 to 45% narrower than by G₀W₀ in our tests."], "values": {"electron_mass_mₑ": 13, "electron_masses_by_direction_mₑ": {"at 2° from a": 5.5, "at 18° from c": 28, "at 13° from the normal to the ac plane": "over 50"}, "electron_density_of_states_mass_mₑ": 7.0, "effective_density_of_conduction_states_at_300_K_per_cm3": 4.7e+20, "conduction_bottom_at": "zone-boundary point k = (0.5, 0.5, 0.5)", "distance_to_the_next_conduction_band_eV": 0.33, "hole_mass_mₑ": 6.4, "hole_masses_by_direction_mₑ": {"along a": 2.4, "at 13° from [011]": 33, "at 20° from [01−1]": "over 50"}, "hole_density_of_states_mass_mₑ": 6.8, "effective_density_of_valence_states_at_300_K_per_cm3": 4.4e+20, "valence_top_at": "zone-boundary point k = (0.5, −0.5, 0)", "distance_to_the_next_valence_band_eV": 1.03}, "structure": {"cell": {"a": 7.247, "b": 9.117, "c": 10.245, "alpha": 69.09, "beta": 77.16, "gamma": 89.85}, "sites": [["C", "2i", 0.0459, 0.2567, 0.0333], ["C", "2i", 0.0435, 0.1986, 0.5143], ["C", "2i", 0.0659, 0.9498, 0.0321], ["C", "2i", 0.0801, 0.6712, 0.5466], ["C", "2i", 0.0738, 0.7954, 0.0306], ["C", "2i", 0.1775, 0.1602, 0.0976], ["C", "2i", 0.1784, 0.2455, 0.5896], ["C", "2i", 0.1882, 0.0092, 0.0968], ["C", "2i", 0.2166, 0.718, 0.6211], ["C", "2i", 0.3012, 0.1153, 0.6519], ["C", "2i", 0.3342, 0.5854, 0.6874], ["C", "2i", 0.4103, 0.5018, 0.1744], ["C", "2i", 0.4418, 0.9652, 0.2155], ["C", "2i", 0.4377, 0.1657, 0.7246], ["C", "2i", 0.4699, 0.6312, 0.7633], ["H", "2i", 0.0108, 0.4339, 0.3771], ["H", "2i", 0.0467, 0.9073, 0.41], ["H", "2i", 0.0401, 0.3749, 0.0352], ["H", "2i", 0.0963, 0.28, 0.6762], ["H", "2i", 0.1247, 0.1644, 0.427], ["H", "2i", 0.1363, 0.7576, 0.7047], ["H", "2i", 0.1599, 0.6363, 0.4594], ["H", "2i", 0.174, 0.7203, 0.0804], ["H", "2i", 0.2099, 0.011, 0.7291], ["H", "2i", 0.2698, 0.2056, 0.1465], ["H", "2i", 0.2391, 0.4827, 0.7639], ["H", "2i", 0.2699, 0.3507, 0.5139], ["H", "2i", 0.3116, 0.8203, 0.5441], ["H", "2i", 0.3115, 0.4672, 0.1218], ["H", "2i", 0.3271, 0.5388, 0.2585], ["H", "2i", 0.3581, 0.2008, 0.8112], ["H", "2i", 0.3618, 0.0026, 0.301], ["H", "2i", 0.3817, 0.079, 0.5657], ["H", "2i", 0.3882, 0.6676, 0.8488], ["H", "2i", 0.4154, 0.5462, 0.6036], ["H", "2i", 0.4372, 0.2649, 0.3133], ["H", "2i", 0.4695, 0.7312, 0.3528], ["H", "2i", 0.4703, 0.9321, 0.868], ["H", "2i", 0.4998, 0.6054, 0.0948], ["O", "2i", 0.3111, 0.9084, 0.1544]], "relaxed_in": "r²SCAN+rVV10", "starting_structure": "a measured one from the Crystallography Open Database"}, "ground_state": {"method": "r²SCAN+rVV10", "program": "dft", "energy_above_hull_meV_per_atom": 81, "magnetic_order": "none"}, "notes_on_the_results": {"notes": ["Electrons, whose edge lies at the zone-boundary point k = (0.5, 0.5, 0.5): 5.47 mₑ at 2° from a, 27.6 at 18° from c and 54 at 13° from the normal to the ac plane, with a harmonic mean of 12.6. Their density-of-states mass, with all bands and valleys, is 7.01 mₑ. At the edge's own wavevector, the next band lies 0.49 eV higher. Among the states within 0.1 eV of the edge, that vertical distance falls to about 0.33 eV.", "Holes, whose edge lies at the zone-boundary point k = (0.5, −0.5, 0): 2.35 mₑ along a, 33.0 at 13° from [011] and 65 at 20° from [01−1], with a harmonic mean of 6.37. Their density-of-states mass, with all bands and valleys, is 6.79 mₑ. At the edge's own wavevector, the next band lies 1.10 eV lower. Among the states within 0.1 eV of the edge, that vertical distance falls to about 1.03 eV.", "The remaining notes are on the crystal's structure and ground state.", "Its volume ends 9% smaller than in the measured structure from which it began. The calculation leaves out thermal and zero-point expansion."], "on_the_method": {"known_error": "We have no test on crystals of molecules or on bands as narrow as its electrons' and holes', whose masses depend strongly on the functional, and whose real carriers often hop as small polarons."}}, "run_times": {"this_property": ["r²SCAN+rVV10 single point with band energies, 4 runs (80 atoms, 18 k-points): from 14 s (bands at 50 k-points) to 94 s (bands at 320 k-points) on 16 vCPUs, summing to 3.5 min.", "BoltzTraP2, band interpolation and Boltzmann transport (80 atoms, 3 bands, 282 irreducible k-points): 2 s on 4 vCPUs (AMD EPYC).", "Together these used 55 vCPU-minutes."]}}